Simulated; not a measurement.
{"formula": "Ti2ON2", "space_group": "P1", "property": "effective masses", "method": {"name": "r²SCAN without spin–orbit coupling or phonons, as the bare bands' conductivity masses, averaged over each edge's carriers at 300 K", "program": "The DFT code and BoltzTraP2 26.3.1", "known_error": "In our tests against HSE06 with spin–orbit coupling, r²SCAN's mean masses were 8% off for the electrons of 12 semiconductors and 13% off for the holes of nine, which were mostly too light."}, "notes": ["A carrier's mass is the harmonic mean over directions.", "The distance to the next band is the least at one k-point, among the states within 0.1 eV of the edge.", "The remaining notes are on the crystal's structure and ground state.", "The gap in r²SCAN is typically 20 to 30% too narrow, by our tests."], "structure": {"cell": {"a": 8.143, "b": 8.175, "c": 8.167, "alpha": 109.55, "beta": 109.39, "gamma": 109.35}, "sites": [["Ti", "1a", 0, 0, 0], ["Ti", "1a", 0.0022, 0.4994, 0.4914], ["Ti", "1a", 0.0525, 0.825, 0.2823], ["Ti", "1a", 0.2166, 0.5393, 0.2371], ["Ti", "1a", 0.2604, 0.2831, 0.5305], ["Ti", "1a", 0.2639, 0.7878, 0.0322], ["Ti", "1a", 0.2902, 0.0339, 0.832], ["Ti", "1a", 0.4685, 0.7437, 0.7937], ["Ti", "1a", 0.4992, 0.5727, 0.0756], ["Ti", "1a", 0.5132, 0.0814, 0.5757], ["Ti", "1a", 0.5366, 0.3199, 0.2713], ["Ti", "1a", 0.7007, 0.5279, 0.7406], ["Ti", "1a", 0.7392, 0.7871, 0.5351], ["Ti", "1a", 0.7617, 0.2976, 0.0479], ["Ti", "1a", 0.7959, 0.0402, 0.3249], ["Ti", "1a", 0.9592, 0.2545, 0.7948], ["O", "1a", 0.0288, 0.2976, 0.5841], ["O", "1a", 0.0298, 0.0158, 0.7545], ["O", "1a", 0.2434, 0.0549, 0.5768], ["O", "1a", 0.2552, 0.5114, 0.4909], ["O", "1a", 0.5214, 0.0107, 0.7933], ["O", "1a", 0.7945, 0.7778, 0.303], ["O", "1a", 0.8029, 0.561, 0.5428], ["O", "1a", 0.9755, 0.735, 0.9973], ["N", "1a", 0.0181, 0.0579, 0.2618], ["N", "1a", 0.2046, 0.7457, 0.7585], ["N", "1a", 0.2149, 0.5114, 0.9841], ["N", "1a", 0.2892, 0.0603, 0.082], ["N", "1a", 0.2987, 0.8267, 0.3093], ["N", "1a", 0.4771, 0.2761, 0.4864], ["N", "1a", 0.481, 0.5566, 0.3146], ["N", "1a", 0.4863, 0.5104, 0.805], ["N", "1a", 0.5148, 0.3232, 0.0215], ["N", "1a", 0.5309, 0.8368, 0.0745], ["N", "1a", 0.7068, 0.0121, 0.5272], ["N", "1a", 0.7148, 0.7983, 0.7696], ["N", "1a", 0.7462, 0.2386, 0.2622], ["N", "1a", 0.766, 0.3393, 0.8104], ["N", "1a", 0.9774, 0.5637, 0.2741], ["N", "1a", 0.987, 0.2443, 0.0403]], "relaxed_in": "r²SCAN", "starting_structure": "a calculated one from the Materials Project"}, "values": {"electron_mass_mₑ": 1.0, "electron_masses_by_direction_mₑ": {"at 17° from [1−1−1]": 0.93, "at 18° from [111]": 1.1, "at 15° from [11−1]": 1.1}, "electron_density_of_states_mass_mₑ": 1.0, "effective_density_of_conduction_states_at_300_K_per_cm3": 2.6e+19, "conduction_bottom_at": "Γ", "distance_to_the_next_conduction_band_eV": 0.56, "hole_mass_mₑ": 1.4, "hole_masses_by_direction_mₑ": {"at 10° from [011]": 0.75, "at 15° from [101]": 2.1, "at 11° from [110]": 3.9}, "hole_density_of_states_mass_mₑ": 1.8, "effective_density_of_valence_states_at_300_K_per_cm3": 6e+19, "valence_top_at": "Γ", "distance_to_the_next_valence_band_eV": 0.09}, "ground_state": {"method": "r²SCAN", "program": "dft", "energy_above_hull_meV_per_atom": 62, "magnetic_order": "none"}, "run_times": {"this_property": ["r²SCAN single point with band energies, 5 runs (40 atoms, 3×3×3 k-mesh): from 30 s (bands at 63 k-points) to 2.4 min (bands at 320 k-points) on 16 vCPUs (AMD EPYC), summing to 8.4 min.", "BoltzTraP2, band interpolation and Boltzmann transport (40 atoms, 5 bands, 583 irreducible k-points): 5 s on 4 vCPUs (AMD EPYC).", "Together these used 2.2 vCPU-hours."]}}